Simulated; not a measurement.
{"fragment": "SiHN(CH3)2", "formula": "SiC2H7N", "face": "NiSi(010)", "about": "Part of a network of reactions for the thermal atomic layer deposition of NiSi on itself. The slab was cut from the crystal at rev-vdW-DF2's lattice (a = 5.156, b = 3.364, c = 5.600 Å), and is 6.7 Å thick, with its lowest 40% of atoms held and Ni and Si outermost. In rev-vdW-DF2 its surface energy is 16% above that of the lowest face that was tried, (111), at chemical potentials midway between those of the film's equilibria with its two neighbouring solids. In rev-vdW-DF2's tests of this slab with Cl, CO and an adatom, a finer k-mesh than the energies' moved an energy of adsorption by up to 0.01 eV (0.9%), a wider cell (where the site was the same) by 0.05 eV (3.9%), and more held layers by 0.03 eV (2.3%), where the percentages are of those energies' mean size. Large adsorbates in the wide cell also shift the top atoms sideways, by up to 0.5 Å, which those tests don't cover. ", "method": "Plane-wave PAW DFT. rev-vdW-DF2 made the structures and vibrations, from starts that learned potentials proposed, and r²SCAN+rVV10, optB88-vdW and RPBE are single points on those structures. optB88-vdW is close kin to rev-vdW-DF2, so their agreement shows little, and RPBE has no dispersion, so it binds large fragments too weakly. A star marks what is adsorbed. Each fragment is alone in its cell on a clean face, where a film that grows is crowded and rough. Energies are electronic, with no zero-point energy unless they say so. The slab is Ni40Si40, with its lowest 32 atoms held, in a cell of 1.16 nm² by 22.5 Å, with a dipole correction. Its k-mesh is 2×2 shifted for structures and 3×3 shifted for energies, which are extrapolated from a Gaussian smearing of 0.2 eV. Each energy had a search for lower electronic states. rev-vdW-DF2's also tested for a magnet, and the other methods have spin only where it found one. Free molecules and solids were relaxed in rev-vdW-DF2 too, in cells and meshes of their own, and each method has one cutoff for them and the slab. Atoms count as bonded within 1.22 times the sum of their covalent radii plus 0.1 Å, and hollows of different stacking aren't told apart. Wavenumbers are with the slab held still, so by the reduced mass the stretch of a bond to one of its atoms is too low, by up to about half where that atom is much the lighter.", "search": "The learned potential PET-MAD relaxed 112 starts, which were made by docking it at random sites. It then tried 64 changes to the lowest. Another learned potential relaxed 144 more starts. DFT relaxed 4 of the proposed structures.", "known_errors": ["Against 9 binding energies of H, O and small molecules on Ru, Rh and Ir, derived from measurements, the mean absolute error was 0.33 eV (29% of the mean size) in rev-vdW-DF2, 0.49 (43%) in r²SCAN+rVV10, 0.33 (29%) in optB88-vdW and 0.29 (25%) in RPBE. In rev-vdW-DF2, all of them were too strong. RPBE's error is mostly that of NH₃ and two alkanes, which it binds too weakly or not at all. In rev-vdW-DF2, 7 differences between them of over 0.2 eV (0.61 on average) were 25% off, and 100% had the right sign. So rev-vdW-DF2 missed our pass mark (0.2 eV and 25%, with differences under 50% off and 85% right in sign). Trends between faces are barely tested. No measured case had a halogen, a precursor or a large ligand, or was on Mo or a compound.", "A random 75 early fragments were searched again, about three times as hard and from another seed. In rev-vdW-DF2 that found a state over 0.1 eV lower (3% of a mean formation energy) in 6 of them, by at most 0.8 eV. The larger ones among them had had about 50 to 65 starts on PET-MAD, where later ones have 112."], "first_starts_that_became_something_else_on_PET-MAD": {"SiN(CH3)2* + H*": 13, "N(CH3)2* + SiH*": 1}, "formation_energy_eV": {"reaction": "2 CH4(g) + NH3(g) + SiH4(g) → SiHN(CH3)2* + 4 H2(g)", "rev-vdW-DF2": -0.33, "r²SCAN+rVV10": -0.34, "optB88-vdW": -0.27, "RPBE": 1.24, "range": "1.58 eV, 290% of their mean size (0.07 eV without RPBE)", "signs": "differ, but only by RPBE's"}, "in_rev-vdW-DF2": {"bonded": "N to 1 Si; Si to 1 Ni and 2 Si", "bonds_to_the_slab_Å": {"N5–Si(s)": [1.94], "Si10–Ni(s)": [2.26], "Si10–Si(s)": [2.37, 2.63]}, "own_bonds_Å": {"C1–N5": 1.49, "N5–C6": 1.48, "N5–Si10": 1.94, "Si10–H11": 1.51}, "bader_charge_e": -0.16, "bader_charges_e": {"C1": 0.27, "N5": -1.49, "C6": 0.28, "Si10": 1.25}, "work_function_eV": {"clean": 5.01, "with_it": 4.21}, "d_band_centre_of_the_bonded_atoms_when_clean_eV": -1.77, "largest_move_of_a_slab_atom_Å": 0.17, "poses_and_their_eV_above_it_on_the_structures_mesh": [["N to 1 Si; Si to 1 Ni and 2 Si", 0.0], ["N to 1 Si; Si to 1 Ni and 1 Si", 0.06], ["N to 1 Si; Si to 2 Ni and 1 Si", 0.11], ["N to 1 Ni; Si to 2 Si", 0.42]], "structure_Å": "C1 0.00 0.00 2.83; H2 -0.05 -1.10 2.90; H3 1.00 0.29 2.49; H4 -0.19 0.44 3.83; N5 -1.03 0.50 1.88; C6 -2.37 0.16 2.42; H7 -2.52 0.72 3.36; H8 -3.15 0.46 1.71; H9 -2.44 -0.92 2.62; Si10 -0.70 2.36 1.46; H11 -0.55 2.88 2.87; Si(s) -0.46 0.14 0.06; Si(s) -2.56 2.91 0.11; Ni(s) 0.93 1.96 -0.06"}, "run_times": ["a search for a fragment's poses with the learned potential PET-MAD (91 atoms): 393 s on 16 vCPUs (AMD EPYC).", "relaxations with a learned potential, and not DFT (91 atoms): 33 s on one shared H100.", "rev-vdW-DF2 relaxation of a slab, 5 runs (80 to 91 atoms): 40 to 200 s each on 16 vCPUs (AMD EPYC, Intel Xeon).", "rev-vdW-DF2 single point on a slab, with a search for lower electronic states, 4 runs (80 to 91 atoms): 25 to 307 s each on 16 vCPUs (AMD EPYC, Intel Xeon).", "r²SCAN+rVV10 single point on a slab, with a search for lower electronic states, 2 runs (80 to 91 atoms): 144 to 243 s each on 16 vCPUs (Intel Xeon).", "optB88-vdW single point on a slab, with a search for lower electronic states, 2 runs (80 to 91 atoms): 48 to 108 s each on 16 vCPUs (Intel Xeon).", "RPBE single point on a slab, with a search for lower electronic states, 2 runs (80 to 91 atoms): 28 to 48 s each on 16 vCPUs (AMD EPYC, Intel Xeon).", "rev-vdW-DF2 force constants of an adsorbate by finite differences in the DFT code, 2 runs (91 atoms): 572 to 579 s each on 16 vCPUs (AMD EPYC)."]}